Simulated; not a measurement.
{"formula": "Rb2PtCl6", "space_group": "Fm-3m", "property": "dielectric response", "method": {"name": "r²SCAN perturbation theory for the field, and r²SCAN+rVV10 finite displacements for the vibrations, at 0 K", "program": "dft", "known_error": "In our tests against measurements, in r²SCAN, electronic permittivities under 5, in transition metals' compounds, were typically 10% off (4 crystals), and static ones under 20 were 4% off (85, mostly measured at room temperature)."}, "notes": ["The indices and the reflectance, at normal incidence, hold well below the gap and above the vibrations, and the polarisability is by Clausius and Mossotti's relation.", "Tensors have x along a and y in the plane of a and b, and a Born tensor is that of the atom at its site's listed position, with a row for each direction of the field.", "The listed frequencies are harmonic, at Γ and transverse, with each degenerate set given once. Stability away from Γ wasn't calculated.", "The values leave out spin–orbit coupling.", "The remaining notes are on the crystal's structure and ground state.", "In our tests on compounds of Rh, Ir, Pd, Pt or Au with oxygen or a halogen, the gap in r²SCAN+rVV10 was typically 30 to 50% narrower than HSE06's, which may itself be too wide.", "With spin–orbit coupling a gap in r²SCAN+rVV10 is usually too narrow, so it needn't be nearer the real one than the gap without."], "structure": {"cell": {"a": 9.824}, "sites": [["Rb", "8c", 0.25, 0.25, 0.25], ["Pt", "4a", 0, 0, 0], ["Cl", "24e", 0.2374, 0, 0]], "relaxed_in": "r²SCAN+rVV10", "starting_structure": "a measured one from the Crystallography Open Database"}, "values": {"static_permittivity": 5.34, "electronic_permittivity": 3.26, "ionic_permittivity": 2.08, "refractive_index": 1.81, "principal_refractive_indices": [1.806, 1.806, 1.806], "birefringence": 0.0, "reflectance_below_the_gap": 0.082, "electronic_polarisability_Å3_per_formula_unit": 24.3, "static_permittivity_tensor": [[5.34, 0, 0], [0, 5.34, 0], [0, 0, 5.34]], "electronic_permittivity_tensor": [[3.26, 0, 0], [0, 3.26, 0], [0, 0, 3.26]], "born_charges_e": [{"site": "Rb", "mean": 1.24}, {"site": "Pt", "mean": 1.49}, {"site": "Cl", "mean": -0.66, "tensor": [[-1.37, 0, 0], [0, -0.31, 0], [0, 0, -0.31]]}], "infrared_active_frequencies_cm-1": [74, 186, 329], "permittivity_that_each_adds": [1.84, 0.02, 0.22], "other_optical_frequencies_cm-1": [59, 66, 151, 171, 314, 343], "highest_polar_longitudinal_frequency_cm-1": 340}, "measured": ["The measured refractive index is 1.817, on a powder (Swanson et al., NBS Circular 539, 1955).", "An index that is measured with visible or near-infrared light lies above its long-wavelength limit, and the more so the nearer the light is to the gap."], "ground_state": {"method": "r²SCAN+rVV10", "program": "dft", "energy_above_hull_meV_per_atom": 0, "magnetic_order": "none"}, "notes_on_the_results": {"notes": ["Of the 2.08 that the ions add to the mean permittivity, 1.84 comes from the vibration at 74 cm⁻¹ (kinetic energy 69% Rb, 20% Pt and 11% Cl) and 0.22 from that at 329 cm⁻¹ (71% Cl and 29% Pt). The polar vibrations' mean frequency, weighted by what each adds and taken over inverse squares, is 78 cm⁻¹.", "The lowest optical vibration's kinetic energy is 100% Cl, and the highest one's 100% Cl.", "The structure's symmetry forbids piezoelectricity."]}, "run_times": {"this_property": ["r²SCAN+rVV10 finite-difference Γ-point phonons with their ground state (9 atoms, 4×4×4 k-mesh): 14 s on 16 vCPUs (AMD EPYC).", "r²SCAN DFPT permittivity and Born charges with their ground state (9 atoms, 4×4×4 k-mesh, further k-points of its own for the field's response): 17 s on 4 vCPUs (AMD EPYC).", "Together these used 4.9 vCPU-minutes."]}}